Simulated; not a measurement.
{"formula": "Mn2(HPO3)F2", "space_group": "Pnma", "property": "orbital make-up of the electronic states", "method": {"name": "r²SCAN+U (U = 1.7 eV on Mn), with Löwdin's projections of the states", "program": "our DFT code", "known_error": "In our tests on eleven compounds of Cr to Ni, VASP's U, which acts on other orbitals than our DFT code's, gave the d states 1 to 9 points more of the valence edge, in one made the lowest empty state another band's, and moved the d states' centre up by up to 0.4 eV and the anion's p down by up to 0.6 in the five where those were compared, while another choice of orbitals often changes a share by 10 to 60% of itself."}, "notes": ["Our DFT code projects the states on free atoms' orbitals, made orthogonal by Löwdin's method, and our own script averages over energy, so counts and shares are approximate.", "A shell's centre is the mean energy of the middle 80% of its filled states, over all its element's atoms, and its marks are the means around their 10% and 90% points. Its count includes its share of the bonds, so a formally empty shell has one too.", "What a shell has below the lowest energy that is counted, as in the 2s bands of N, O and F, is left out, so its count can be short.", "Energies are from the valence-band top, and states are counted down to −12 eV. A shell may have gaps between its marks, so its centre is a mean and needn't be a level. Weight in a distant band can pull a mark far out, and the centre too.", "The U lowers the filled states of the shell that it acts on and raises the empty ones, so these figures depend on its size.", "The shares of the highest filled and the lowest empty state are means over any states that are degenerate with them. Those within 0.3 eV can differ, since a flatter band nearby can outweigh that state.", "The remaining notes are on the crystal's structure and ground state.", "In our tests on oxides of divalent Mn or Ni, the gap in r²SCAN with a U was mostly too narrow, by up to 1.8 eV.", "r²SCAN+U can choose the wrong magnetic order, or give one to a crystal that really has none."], "caution": "Some of these results are doubtful; see the notes after them.", "values": {"filled_shells": {"Mn 3d": {"electrons_per_atom": 5.1, "centre_eV": -1.86, "lower_mark_eV": -4.9, "upper_mark_eV": -0.2}, "H 1s": {"electrons_per_atom": 1.0, "centre_eV": -5.05, "lower_mark_eV": -9.4, "upper_mark_eV": -2.1}, "P 3p": {"electrons_per_atom": 1.5, "centre_eV": -6.36, "lower_mark_eV": -8.0, "upper_mark_eV": -3.8}, "O 2p": {"electrons_per_atom": 5.1, "centre_eV": -4.03, "lower_mark_eV": -7.1, "upper_mark_eV": -1.6}, "F 2p": {"electrons_per_atom": 5.8, "centre_eV": -4.48, "lower_mark_eV": -5.7, "upper_mark_eV": -2.4}}, "shares_within_0.3_eV_of_the_valence_band_top_percent": {"Mn 3d": 62, "O 2p": 20, "F 2p": 14, "H 1s": 1, "P 3p": 1, "the rest": 3}, "shares_within_0.3_eV_of_the_conduction_band_bottom_percent": {"Mn 3d": 27, "P 3p": 7, "O 2p": 4, "H 1s": 1, "F 2p": 1, "the rest": 60}, "shares_of_the_highest_filled_state_percent": {"Mn 3d": 59, "O 2p": 24, "F 2p": 13, "H 1s": 2, "P 3p": 1, "the rest": 2}, "shares_of_the_lowest_empty_state_percent": {"P 3p": 7, "Mn 3d": 6, "O 2p": 5, "the rest": 81}}, "structure": {"cell": {"a": 7.586, "b": 10.234, "c": 5.53}, "sites": [["Mn", "8d", 0.0978, 0.0616, 0.2508], ["H", "4c", 0.2632, 0.25, 0.6865], ["P", "4c", 0.3356, 0.25, 0.9179], ["O", "4c", 0.1819, 0.25, 0.1012], ["O", "8d", 0.0518, 0.6265, 0.4419], ["F", "8d", 0.1547, 0.5453, 0.9277]], "relaxed_in": "r²SCAN+U (U = 1.7 eV on Mn)", "starting_structure": "a measured one from the Crystallography Open Database"}, "ground_state": {"method": "r²SCAN+U", "program": "our DFT code", "energy_above_hull_meV_per_atom": 0, "magnetic_order": "antiferromagnetic"}, "notes_on_the_results": {"notes": ["The rest of the states lies in shells that aren't named, such as most elements' outer s, or in no orbital, as between the atoms. At the conduction-band bottom it is so large that the named shells are a poor description. Most metals' empty p shells aren't projected on, so their neighbours' counts and shares take in part of that weight."]}, "run_times": {"this_property": ["Our DFT code, r²SCAN+U single point with density of states (36 atoms, 60 k-points, 480-point k-mesh for the density of states, spin-polarised): 7.9 min on 16 vCPUs (AMD EPYC)."]}}